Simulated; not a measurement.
{"formula": "C3H20Cl2N2O5Pt", "space_group": "P-1", "property": "band gap", "method": {"name": "HSE06, without phonons or spin–orbit coupling, but for the values that name the coupling", "program": "dft", "known_error": ""}, "notes": ["If this gap lies between the filled and the empty d levels of Pt, excitations within that shell can absorb light far below it.", "The change that spin–orbit coupling makes to the gap is from HSE06 made self-consistent with it.", "Coordinates of k are in the reciprocal axes of the conventional cell."], "values": {"band_gap_eV": 3.75, "gap_type": "direct", "valence_top_at": "zone-boundary point k = (0.5, 0, 0)", "conduction_bottom_at": "zone-boundary point k = (0.5, 0, 0)", "least_direct_gap_eV": 3.75, "band_gap_with_spin_orbit_eV": 3.75, "least_direct_gap_with_spin_orbit_eV": 3.75}, "structure": {"cell": {"a": 6.285, "b": 7.955, "c": 13.052, "alpha": 79.04, "beta": 77.01, "gamma": 73.5}, "sites": [["N", "2i", 0.1517, 0.3348, 0.1941], ["N", "2i", 0.1607, 0.2841, 0.6053], ["H", "2i", 0.0254, 0.2862, 0.1813], ["H", "2i", 0.0287, 0.1467, 0.0468], ["H", "2i", 0.055, 0.0547, 0.6811], ["H", "2i", 0.1273, 0.7949, 0.4013], ["H", "2i", 0.1332, 0.0715, 0.5402], ["H", "2i", 0.2126, 0.3951, 0.1205], ["H", "2i", 0.1608, 0.3584, 0.5303], ["H", "2i", 0.1934, 0.7028, 0.9327], ["H", "2i", 0.2312, 0.1746, 0.8954], ["H", "2i", 0.2653, 0.1219, 0.3071], ["H", "2i", 0.241, 0.4347, 0.9238], ["H", "2i", 0.3557, 0.4479, 0.3663], ["H", "2i", 0.4676, 0.4159, 0.955], ["H", "2i", 0.3818, 0.0902, 0.1715], ["H", "2i", 0.3588, 0.3848, 0.7751], ["H", "2i", 0.2137, -0.0199, 0.9298], ["H", "2i", 0.4756, 0.2292, 0.2344], ["H", "2i", 0.4061, 0.1247, 0.6928], ["H", "2i", 0.4778, 0.118, 0.5532], ["H", "2i", 0.4868, 0.3061, 0.6046], ["Pt", "2i", -0.0031, 0.4734, 0.7083], ["C", "2i", 0.047, 0.1446, 0.6071], ["C", "2i", 0.3306, 0.1842, 0.2292], ["C", "2i", 0.3982, 0.203, 0.6151], ["O", "2i", 0.1088, 0.8141, 0.8987], ["O", "2i", 0.2104, 0.4234, 0.3961], ["O", "2i", 0.2106, 0.3734, 0.8121], ["O", "2i", 0.3077, 0.4666, 0.9771], ["O", "2i", 0.2455, 0.0778, 0.9545], ["Cl", "2i", 0.2462, 0.6935, 0.1918], ["Cl", "2i", 0.235, 0.6486, 0.6154]], "relaxed_in": "r²SCAN+rVV10", "starting_structure": "a measured one from the Crystallography Open Database"}, "ground_state": {"method": "r²SCAN+rVV10", "program": "dft", "energy_above_hull_meV_per_atom": 150, "band_gap_eV": 2.39, "band_gap_with_spin_orbit_eV": 2.39, "magnetic_order": "none"}, "notes_on_the_results": {"notes": ["The conduction bands are as low at the zone-boundary point k = (0.5, 0, 0.5), to within 0.01 eV."]}, "run_times": {"this_property": ["HSE06 single point with band energies (66 atoms, 18 k-points, bands at 7 k-points): 58 s on 32 vCPUs (Intel Xeon).", "HSE06 single point with band energies (66 atoms, 8 k-points, bands at 1 k-point): 60 s on 16 vCPUs (Intel Xeon).", "HSE06+SOC single point with band energies (66 atoms, 8 k-points, bands at 1 k-point): 3.3 min on 32 vCPUs (Intel Xeon).", "Together these used 2.5 vCPU-hours."]}}